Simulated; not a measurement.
{"formula": "Ag3MnF8", "space_group": "R-3", "property": "plasma frequency and Fermi velocity", "method": {"name": "r²SCAN+U (U = 1.7 eV on Mn)", "program": "The DFT code and BoltzTraP2 26.3.1", "known_error": "In our tests on 28 metals, its plasma frequencies missed the measured ones by 13% in the median and were mostly too high, most of all in the magnets Fe and FeSn, at 1.7 and 2.6 times the measured."}, "notes": ["BoltzTraP2 interpolated the bands from 672 irreducible k-points. The sums over the Fermi surface are at 300 K, without spin–orbit coupling. The plasma frequency is Drude's, unscreened. All electrons are taken to have one mean free path λ, which isn't calculated. Correlations that make electrons heavier are left out.", "These figures depend on the U, and this method can leave a real Mott insulator metallic.", "These are the figures of the magnetic order that is given, and can change much with that order.", "The remaining notes are on the crystal's structure and ground state.", "r²SCAN+U can choose the wrong magnetic order, or give one to a crystal that really has none."], "caution": "The crystal's structure or ground state is in some doubt; see the notes after the results.", "values": {"plasma_frequency_eV": 1.16, "rms_fermi_velocity_1e5_m_per_s": 1.24, "resistivity_times_mean_free_path_1e-16_ohm_m2": 50.0, "lowest_plasma_frequency_eV": 0.87, "highest_plasma_frequency_eV": 1.28, "resistivity_times_mean_free_path_along_best_axis_1e-16_ohm_m2": 44.9, "resistivity_times_mean_free_path_along_worst_axis_1e-16_ohm_m2": 64.6, "spin_polarisation_of_current_percent": 100}, "structure": {"cell": {"a": 7.428, "c": 10.141}, "sites": [["Ag", "9d", 0.5, 0, 0.5], ["Mn", "3b", 0, 0, 0.5], ["F", "6c", 0, 0, 0.1454], ["F", "18f", 0.0985, 0.5417, 0.2677]], "relaxed_in": "r²SCAN+U (U = 1.7 eV on Mn)", "starting_structure": "a guess, made by putting other elements into another crystal's structure, and relaxing or resizing it with learned potentials"}, "ground_state": {"method": "r²SCAN+U", "program": "dft", "energy_above_hull_meV_per_atom": 0, "magnetic_order": "ferromagnetic", "kind_of_order_is_decided_in_this_method": false}, "notes_on_the_results": {"notes": ["The plasma frequency is 1.28 eV in the ab plane and 0.87 along c, with a root mean square of 1.16.", "The resistivity times λ is 44.9 × 10⁻¹⁶ Ω m² in the ab plane and 64.6 along c, with a harmonic mean of 50.0.", "The mean plasma frequency is 1.16 eV for the majority spin and 0.00 eV for the minority spin, which add in squares. In these sums the two spins have 0.45 and 0.00 states per eV and atom. With one relaxation time, the current's spin polarisation is 100%, in favour of the majority spin.", "The remaining notes are on the crystal's structure and ground state.", "The crystal's relaxation began in space group P-1 with 12 atoms in the primitive cell, and ended within 0.03 Å of the higher symmetry of space group R-3.", "Learned potentials relaxed some other structures of this formula and put them higher, and DFT didn't calculate them, so one may still be lower.", "The magnetic order is undecided, since the lowest states are too close to rank with confidence.", "The ground state's Fermi level lies about 0.3 eV below a gap of about 0.9 eV, with 1 hole between them for every 12 atoms.", "The crystal comes out as a metal with its U, which suits insulators: a U favours moments, and an order of charges or orbitals that would open a gap can be missed."]}, "run_times": {"this_property": ["r²SCAN+U single point with band energies, 6 runs (12 atoms, 640 k-points, spin-polarised): from 21 s (bands at 86 k-points) to 34 s (bands at 336 k-points) on 16 vCPUs (AMD EPYC), summing to 2.9 min.", "BoltzTraP2, band interpolation and Boltzmann transport, 3 runs (12 atoms, 5 bands): from 4 s (86 irreducible k-points) to 5 s (672 irreducible k-points) on 4 vCPUs (AMD EPYC), summing to 13 s.", "Together these used 47 vCPU-minutes."]}}